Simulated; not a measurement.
{"formula": "Sr6YSc(BO3)6", "space_group": "R-3", "property": "Raman spectrum", "method": {"name": "harmonic modes at Γ, from force constants, Born charges and Raman tensors by perturbation theory in r²SCAN, with Placzek's formula for a powder's areas at 532 nm and 300 K, off resonance", "program": "The DFT code, with our own scripts for the modes, their symmetries and their areas", "known_error": "In our tests on 40 insulators, half of 110 measured Raman lines were met within 1.4%, and nine in ten within 7%; the line of largest area was the one that is measured strongest in 8 of 10 crystals (whose spectra we took from memory), and no efficiency was set against a measured one."}, "notes": ["Strongest means of largest area. Widths aren't calculated, and a narrow line may stand taller.", "Only a few kinds of bond are examined in naming a mode's motion, so it may also stretch others.", "The remaining notes are on the crystal's structure and ground state.", "The gap in r²SCAN is typically 20 to 30% too narrow, by our tests."], "caution": "Some of these results are doubtful; see the notes after them.", "structure": {"cell": {"a": 12.253, "c": 9.268}, "sites": [["Sr", "18f", 0.0428, 0.4697, 0.3093], ["Y", "3a", 0, 0, 0], ["Sc", "3b", 0, 0, 0.5], ["B", "18f", 0.0574, 0.1968, 0.2385], ["O", "18f", 0.0022, 0.2626, 0.1901], ["O", "18f", 0.0381, 0.8739, 0.147], ["O", "18f", 0.0499, 0.1641, 0.3829]], "relaxed_in": "r²SCAN", "starting_structure": "a measured one from the Crystallography Open Database"}, "values": {"lines_allowed_by_symmetry": 30, "strongest_line_cm-1": 336, "strongest_line_percent_of_area": 13, "strongest_line_efficiency_1e-9_per_cm_per_sr": 15, "total_efficiency_1e-9_per_cm_per_sr": 120, "lines": [{"frequency_cm-1": 85, "symmetry": "Ag", "area_percent_of_strongest": 29, "kinetic_energy_and_motion": "Sr 73%, O 25%"}, {"frequency_cm-1": 102, "symmetry": "Eg", "area_percent_of_strongest": 16, "kinetic_energy_and_motion": "Sr 94%"}, {"frequency_cm-1": 108, "symmetry": "Ag", "area_percent_of_strongest": 3, "kinetic_energy_and_motion": "Sr 80%, O 20%"}, {"frequency_cm-1": 132, "symmetry": "Eg", "area_percent_of_strongest": 12, "kinetic_energy_and_motion": "Sr 88%"}, {"frequency_cm-1": 139, "symmetry": "Ag", "area_percent_of_strongest": 29, "kinetic_energy_and_motion": "O 64%, Sr 30%"}, {"frequency_cm-1": 152, "symmetry": "Ag", "area_percent_of_strongest": 7, "kinetic_energy_and_motion": "Sr 94%"}, {"frequency_cm-1": 162, "symmetry": "Eg", "area_percent_of_strongest": 29, "kinetic_energy_and_motion": "Sr 82%, O 16%"}, {"frequency_cm-1": 186, "symmetry": "Eg", "area_percent_of_strongest": 14, "kinetic_energy_and_motion": "O 81%"}, {"frequency_cm-1": 187, "symmetry": "Ag", "area_percent_of_strongest": 3, "kinetic_energy_and_motion": "O 82%"}, {"frequency_cm-1": 199, "symmetry": "Eg", "area_percent_of_strongest": 60, "kinetic_energy_and_motion": "O 82%"}, {"frequency_cm-1": 228, "symmetry": "Eg", "area_percent_of_strongest": 30, "kinetic_energy_and_motion": "O 83%; turns BO₃ groups"}, {"frequency_cm-1": 235, "symmetry": "Ag", "area_percent_of_strongest": 13, "kinetic_energy_and_motion": "O 86%; turns BO₃ groups"}, {"frequency_cm-1": 261, "symmetry": "Ag", "area_percent_of_strongest": 4, "kinetic_energy_and_motion": "O 82%; shifts BO₃ groups"}, {"frequency_cm-1": 275, "symmetry": "Eg", "area_percent_of_strongest": 54, "kinetic_energy_and_motion": "O 86%; shifts BO₃ groups"}, {"frequency_cm-1": 294, "symmetry": "Eg", "area_percent_of_strongest": 53, "kinetic_energy_and_motion": "O 87%; shifts BO₃ groups"}, {"frequency_cm-1": 336, "symmetry": "Eg", "area_percent_of_strongest": 100, "kinetic_energy_and_motion": "O 94%; turns BO₃ groups"}, {"frequency_cm-1": 346, "symmetry": "Ag", "area_percent_of_strongest": 65, "kinetic_energy_and_motion": "O 89%"}, {"frequency_cm-1": 422, "symmetry": "Ag", "area_percent_of_strongest": 9, "kinetic_energy_and_motion": "O 89%; turns BO₃ groups"}, {"frequency_cm-1": 580, "symmetry": "Eg", "area_percent_of_strongest": 13, "kinetic_energy_and_motion": "O 90%; bends BO₃ groups"}, {"frequency_cm-1": 588, "symmetry": "Ag", "area_percent_of_strongest": 8, "kinetic_energy_and_motion": "O 92%; bends BO₃ groups"}, {"frequency_cm-1": 605, "symmetry": "Eg", "area_percent_of_strongest": 5, "kinetic_energy_and_motion": "O 90%; bends BO₃ groups"}, {"frequency_cm-1": 609, "symmetry": "Ag", "area_percent_of_strongest": 32, "kinetic_energy_and_motion": "O 87%; bends BO₃ groups"}, {"frequency_cm-1": 766, "symmetry": "Eg", "area_percent_of_strongest": 2, "kinetic_energy_and_motion": "B 77%, O 22%; bends BO₃ groups"}, {"frequency_cm-1": 772, "symmetry": "Ag", "area_percent_of_strongest": 5, "kinetic_energy_and_motion": "B 75%, O 25%; bends BO₃ groups"}, {"frequency_cm-1": 937, "symmetry": "Eg", "area_percent_of_strongest": 6, "kinetic_energy_and_motion": "O 99%; stretches B–O symmetrically"}, {"frequency_cm-1": 947, "symmetry": "Ag", "area_percent_of_strongest": 93, "kinetic_energy_and_motion": "O 99%; stretches B–O symmetrically"}, {"frequency_cm-1": 1199, "symmetry": "Eg", "area_percent_of_strongest": 42, "kinetic_energy_and_motion": "B 75%, O 25%; stretches B–O antisymmetrically"}, {"frequency_cm-1": 1292, "symmetry": "Ag", "area_percent_of_strongest": "<1", "kinetic_energy_and_motion": "B 72%, O 28%; stretches B–O antisymmetrically"}, {"frequency_cm-1": 1303, "symmetry": "Eg", "area_percent_of_strongest": 8, "kinetic_energy_and_motion": "B 73%, O 27%; stretches B–O antisymmetrically"}, {"frequency_cm-1": 1320, "symmetry": "Ag", "area_percent_of_strongest": 24, "kinetic_energy_and_motion": "B 71%, O 29%; stretches B–O antisymmetrically"}], "optical_modes_by_where_symmetry_allows_them": {"Raman": "15Ag + 15Eg", "infrared": "16Au + 16Eu"}, "mean_electronic_permittivity": 3.08}, "ground_state": {"method": "r²SCAN", "program": "dft", "energy_above_hull_meV_per_atom": 0, "magnetic_order": "none"}, "notes_on_the_results": {"notes": ["The line at 947 cm⁻¹ is 93% as strong as the strongest, so a small error could make them change places.", "For the three strongest lines, the sites with at least 15% of the kinetic energy are: O2 (88%) in the Eg line at 336 cm⁻¹; O3 (40%), O2 (31%) and O1 (28%) in the Ag line at 947 cm⁻¹; O3 (48%) and O1 (35%) in the Ag line at 346 cm⁻¹. An element's sites are numbered in the structure's order.", "A separate calculation of its harmonic spectrum, by frozen waves, found no imaginary mode at its own wavevectors."]}, "run_times": {"this_property": ["r²SCAN DFPT Γ-point phonons, permittivity and Born charges with their ground state (32 atoms, 3×3×3 k-mesh, further k-points of its own for the field's response): 64 s on 16 vCPUs (AMD EPYC).", "r²SCAN DFPT Raman tensors and χ⁽²⁾ with their ground state (32 atoms, 2×2×2 k-mesh, 3×3×3 k-mesh for the density and further k-points of its own for the field's response): 89 s on 16 vCPUs (AMD EPYC).", "Together these used 41 vCPU-minutes."]}}